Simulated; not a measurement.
{"formula": "LaSc2Ag", "space_group": "P4/mmm", "property": "Bader charges", "method": {"name": "r²SCAN, with Bader's analysis of the density", "program": "our DFT code", "known_error": "In our tests on over 100 crystals, our DFT code's and VASP's mean charges of an element differed by 0.01 e in the median, and by about 0.3 e at most, in perchlorates, where our DFT code's match a calculation with all the electrons."}, "notes": ["A Bader charge is not an oxidation state: in a salt it's usually smaller, and in an alloy it also counts how the atoms share the space.", "Our own script averages the atoms' charges, and gives any maximum of the density on a bond between two like atoms of a non-metal or metalloid to those atoms.", "Electrons between the atoms, as in an electride, count as an atom's unless the density has a maximum there."], "caution": "The crystal's structure or ground state is in some doubt; see the notes after the results.", "structure": {"cell": {"a": 3.488, "c": 8.312}, "sites": [["La", "1a", 0, 0, 0], ["Sc", "2h", 0.5, 0.5, 0.3008], ["Ag", "1b", 0, 0, 0.5]], "relaxed_in": "r²SCAN", "starting_structure": "a calculated one from the Alexandria database"}, "values": {"mean_charges_e": {"La": -0.18, "Sc": 1.0, "Ag": -1.83}, "mean_basin_volumes_Å3": {"La": 35.1, "Sc": 17.3, "Ag": 31.5}}, "ground_state": {"method": "r²SCAN", "program": "our DFT code", "energy_above_hull_meV_per_atom": 60, "magnetic_order": "antiferromagnetic"}, "notes_on_the_results": {"notes": ["The remaining notes are on the crystal's structure and ground state.", "DFT often gives a metal weak moments that the real one lacks, so this one's may not be real."]}, "run_times": {"this_property": ["Our DFT code, r²SCAN single point with Bader charges (8 atoms, 400 k-points, spin-polarised): 2.5 min on 4 vCPUs (AMD EPYC)."]}}